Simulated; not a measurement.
{"formula": "Cd4BeTe5", "space_group": "I-4", "property": "Seebeck coefficient against doping and temperature", "of": {"carriers": "electrons"}, "method": {"name": "Boltzmann equation at a constant relaxation time, on r²SCAN's bands with spin–orbit coupling and without rVV10", "program": "The DFT code and BoltzTraP2 26.3.1"}, "notes": ["BoltzTraP2 interpolated the bands from 144 k-points that symmetry leaves distinct, and misses further points near the edges by about 1 meV.", "Each mass is that of one parabolic band with as many electrons and the same conductivity or Seebeck coefficient.", "The values without an axis are for grains of all orientations side by side.", "While one sign of carrier conducts, the coefficient depends on how the relaxation time changes with energy, and not on its length. The second set of values has scattering in proportion to the density of states, which in doped crystals missed measurements by more, nearly always falling short, and sometimes had the wrong sign.", "Doping only moves the Fermi level in the static crystal's bands, which is crude at 10²¹ per cm³. Phonon drag and polarons are left out, and whether the crystal can be so doped or so heated isn't calculated.", "The remaining notes are on the crystal's structure and ground state.", "The gap in r²SCAN+rVV10 is typically 20 to 30% too narrow, by our tests.", "With spin–orbit coupling a gap in r²SCAN+rVV10 is usually too narrow, so it needn't be nearer the real one than the gap without."], "caution": "Some of these results are doubtful; see the notes after them.", "structure": {"cell": {"a": 9.977, "c": 6.362}, "sites": [["Cd", "8g", 0.1027, 0.2914, 0.4993], ["Be", "2a", 0, 0, 0], ["Te", "2c", 0, 0.5, 0.25], ["Te", "8g", 0.0872, 0.817, 0.7801]], "relaxed_in": "r²SCAN+rVV10", "starting_structure": "a calculated one, made by putting other elements into a structure from the Materials Project or the Crystallography Open Database and relaxing it with the learned potential PET-OMat"}, "values": {"net_doping_per_cm3": [1e+18, 1e+19, 1e+20, 1e+21], "seebeck_coefficient_microvolt_per_K": {"300 K": [-224, -77, -22, null], "600 K": [-315, -140, -47, null], "900 K": [-374, -190, -80, null]}, "seebeck_coefficient_with_scattering_by_density_of_states_microvolt_per_K": {"300 K": [-174, -42, 0, null], "600 K": [-256, -87, 0, null], "900 K": [-308, -126, -4, null]}, "seebeck_coefficient_by_axis_microvolt_per_K": {"a": {"300 K": [-224, -77, -22, null], "600 K": [-315, -140, -47, null], "900 K": [-373, -190, -80, null]}, "c": {"300 K": [-225, -78, -22, null], "600 K": [-315, -140, -47, null], "900 K": [-374, -190, -80, null]}}, "conductivity_over_relaxation_time_1e18_per_ohm_m_s": {"300 K": [0.22, 2.0, 12, null], "600 K": [0.2, 1.8, 12, null], "900 K": [0.18, 1.7, 11, null]}, "conductivity_over_relaxation_time_by_axis_1e18_per_ohm_m_s": {"a": {"300 K": [0.22, 1.9, 12, null], "600 K": [0.2, 1.8, 12, null], "900 K": [0.18, 1.7, 11, null]}, "c": {"300 K": [0.22, 2.0, 13, null], "600 K": [0.2, 1.9, 12, null], "900 K": [0.18, 1.7, 12, null]}}, "undoped_seebeck_coefficient_microvolt_per_K": {"900 K": -474}, "undoped_seebeck_coefficient_with_scattering_by_density_of_states_microvolt_per_K": {"900 K": -761}, "undoped_seebeck_coefficient_by_axis_microvolt_per_K": {"a": {"900 K": -468}, "c": {"900 K": -484}}, "undoped_conductivity_over_relaxation_time_1e18_per_ohm_m_s": {"900 K": 0.00087}, "undoped_conductivity_over_relaxation_time_by_axis_1e18_per_ohm_m_s": {"a": {"900 K": 0.00087}, "c": {"900 K": 0.00088}}, "undoped_carriers_of_each_sign_per_cm3": {"900 K": 3900000000000000.0}, "fermi_level_above_the_conduction_band_bottom_eV": {"300 K": [0.01, 0.13, 0.47, null], "600 K": [-0.05, 0.11, 0.46, null], "900 K": [-0.14, 0.07, 0.43, null]}, "conductivity_mass_in_electron_masses": {"300 K": [0.13, 0.14, 0.23, null], "600 K": [0.14, 0.15, 0.24, null], "900 K": [0.16, 0.17, 0.25, null]}, "seebeck_mass_in_electron_masses": {"300 K": [0.12, 0.12, 0.16, null], "600 K": [0.12, 0.13, 0.17, null], "900 K": [0.13, 0.14, 0.2, null]}, "highest_power_factor_over_relaxation_time_1e10_W_per_m_K2_s": {"300 K": 1.3, "600 K": 3.6, "900 K": 8.8}, "doping_at_that_power_factor_per_cm3": {"300 K": 3e+18, "600 K": 1e+19, "900 K": 1e+20}, "seebeck_coefficient_at_that_power_factor_microvolt_per_K": {"300 K": -136, "600 K": -138, "900 K": -78}, "with_a_coefficient_of_at_least_100_microvolt_per_K": {"highest_power_factor_over_relaxation_time_1e10_W_per_m_K2_s": {"900 K": 6.6}, "doping_at_that_power_factor_per_cm3": {"900 K": 3e+19}, "seebeck_coefficient_at_that_power_factor_microvolt_per_K": {"900 K": -127}}, "gap_of_these_bands_eV": 1.37}, "ground_state": {"method": "r²SCAN+rVV10", "program": "dft", "energy_above_hull_meV_per_atom": 11, "magnetic_order": "none"}, "notes_on_the_results": {"notes": ["The bands have a gap of 1.37 eV, against a gap of 1.63 eV without spin–orbit coupling.", "Within 0.3 eV of their bottom, the conduction bands have minima at Γ (one valley).", "The undoped values hang on the gap, and the coefficient above all on the assumption that electrons and holes have the same relaxation time. At 900 K they hold only for a perfect crystal, since a real one's defects can outnumber so few carriers. At 300 and 600 K the gap is too wide for the sums to give them.", "A null Seebeck coefficient at one doping is where the Fermi level would lie over 0.5 eV beyond the gap, which wasn't calculated.", "The highest power factor is sought among the dopings of 10¹⁷ to 10²¹ per cm³ that give the coefficient the carriers' own sign, and leave the Fermi level within 0.5 eV of the gap. At 900 K it is still rising at one of those limits. At 900 K its coefficient is under 100 μV/K in size, so the carriers' own conduction of heat would leave a poor thermoelectric."], "on_the_method": {"known_error": "In our only tests with gaps over 1 eV in r²SCAN, on three oxides and TiCoSb, whose gaps reach 2.2 eV, it fell short of all 14 measured coefficients, typically by a third."}}, "run_times": {"this_property": ["r²SCAN single point, 2 runs (10 atoms): 14 s (32 k-points) and 29 s (160 k-points) on 4 vCPUs (Intel Xeon).", "r²SCAN single point with band energies, 2 runs (10 atoms, 32 k-points): 9 s (bands at 3 k-points) and 16 s (bands at 45 k-points) on 4 vCPUs (Intel Xeon 6975P-C).", "r²SCAN+SOC single point with band energies, 2 runs (10 atoms, 32 k-points): 63 s (bands at 15 k-points) and 2.5 min (bands at 28 k-points) on 4 vCPUs (Intel Xeon).", "r²SCAN+SOC single point with band energies (10 atoms, 32 k-points, bands at 67 k-points): 54 s on 16 vCPUs (Intel Xeon).", "r²SCAN+SOC single point with band energies (10 atoms, 32 k-points, bands at 58 k-points): 4 s on one H100 GPU.", "BoltzTraP2, band interpolation and Boltzmann transport (10 atoms, 12 bands, 144 irreducible k-points): 9 s on 4 vCPUs (Intel Xeon).", "BoltzTraP2, band interpolation and search for valleys (10 atoms, 12 bands, 144 irreducible k-points): 5 s on 4 vCPUs (Intel Xeon).", "Together these used 34 vCPU-minutes and 4 s of an H100."]}}